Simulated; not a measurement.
{"title": "H₂O breaking the Si–N back bond of (*N)(*O)₂Si(OH), on amorphous Si₂N₂O with 1.7 NH₂, 3.4 OH and 3.4 NH per nm², at site 2", "sort": "cleavage of a back bond", "process": "chemical etching, by neutral molecules or atoms in a vacuum, with no ions, light or solvent", "equation": "(*N)(*O)₂Si(OH) + H₂O(g) → (*O)₂Si(OH)₂ + *NH", "notation": "A star marks an atom that is bound to the rest of the solid, a dot a dangling bond, and (g) one molecule or atom in the gas.", "surface": "amorphous Si₂N₂O with 1.7 NH₂, 3.4 OH and 3.4 NH per nm². On the reacting Si atom, OH took the place of NH₂. The values are those of this slab's site 2 alone, and a glass's other sites can differ widely, even with the same formula.", "molecules": ["H₂O, water"], "series": [{"series": "A molecule breaks one of a surface atom's bonds (the etchant: H₂O; the surface: amorphous Si₂N₂O with 1.7 NH₂, 3.4 OH and 3.4 NH per nm²; the site: 2; the bond: to *N (a back bond); the atom's end groups: (OH); the atom's bonds to the solid: 3)", "what_changes": "the proton's relay", "here": "none"}, {"series": "A molecule breaks one of a surface atom's bonds (the etchant: H₂O; the proton's relay: none; the surface: amorphous Si₂N₂O with 1.7 NH₂, 3.4 OH and 3.4 NH per nm²; the site: 2; the atom's end groups: (OH); the atom's bonds to the solid: 3; the kind of bond: one to the solid)", "what_changes": "the bond", "here": "to *N (a back bond)"}, {"series": "A molecule breaks one of a surface atom's bonds (the etchant: H₂O; the proton's relay: none; the surface: amorphous Si₂N₂O with 1.7 NH₂, 3.4 OH and 3.4 NH per nm²; the site: 2; the bond: to *N (a back bond); the atom's bonds to the solid: 3)", "what_changes": "the atom's end groups", "here": "(OH)"}, {"series": "A molecule breaks one of a surface atom's bonds (the etchant: H₂O; the proton's relay: none; the atom's end groups: (OH); the atom's bonds to the solid: 3; the kind of bond: one to the solid)", "what_changes": "the surface and its site, and where an atom has unlike bonds the one that breaks", "here": "amorphous Si₂N₂O with 1.7 NH₂, 3.4 OH and 3.4 NH per nm²; site 2; (*N)(*O)₂Si(OH); bond to *N (a back bond)"}, {"series": "A molecule breaks one of a surface atom's bonds (the etchant: H₂O; the proton's relay: none; the surface: amorphous Si₂N₂O with 1.7 NH₂, 3.4 OH and 3.4 NH per nm²; the site: 2; the atom's end groups at first: (OH); the kind of bond: one to the solid; the earlier steps' gas: H₂O)", "what_changes": "the number of earlier steps on that atom, and where an atom has unlike bonds the one that breaks", "here": "0, (*N)(*O)₂Si(OH), bond to *N (a back bond)"}], "method": {"slab": "The slab was cut from a glass that learned NEP potentials quenched from the melt, and that r²SCAN+rVV10 relaxed to zero stress. Its lower part is held, and the cut bonds there are capped with H. The learned PET-MAD-S 1.6 annealed both the glass and the slab's top, and r²SCAN+rVV10 then chose among several forms. For this record DFT relaxed all but the 43 held atoms of the slab's 114 (Si₃₅N₃₇H₂₃O₁₉), in a periodic cell of 10.92 by 10.79 Å at 90° (1.18 nm²) that is 25 Å high. The cell's sides and the held atoms' places were set beforehand, with our DFT code, another plane-wave PAW code.", "dft": "Plane-wave PAW DFT in VASP 6.6.1, with a cutoff of 500 eV, the Γ point alone, Gaussian smearing of 0.01 eV and a dipole correction. Each gas is one molecule in a box, at the same cutoff. The PAW datasets are VASP's H_GW, N_GW_new, O_GW_new and Si, whose projectors are applied in real space on slabs. Structures were converged on r²SCAN+rVV10's own forces, to 0.03 eV/Å unless a doubt says otherwise, by our optimiser, in which a learned potential only chooses the next point. Each energy is then a single point from a fresh start, with its total moment held at a whole number. Where a closed shell on a slab had orbitals that polarise easily, or a narrow gap, a start with opposed moments was tried too, and a triplet if that won, if the gap was narrow or, in r²SCAN+rVV10, if one atom had filled and empty levels close together. A molecule with a small gap was tried at other total moments. Other methods began from r²SCAN+rVV10's moments, and on a slab kept an open shell's total. The lowest state is given, and that search can miss a lower one. The values in HSE06-D3(BJ), rev-vdW-DF2 and RPBE are such single points on r²SCAN+rVV10's structures, and not those methods' own minima or saddles. RPBE has no dispersion term, so can put a state that dispersion binds, as it does a large adsorbed molecule, far too high. Short launches in RPBE start each run, seed its spins, and print the charges of r²SCAN+rVV10's orbitals, which they then hold still. Their energies and forces, of which VASP can warn, aren't used. HSE06's exact exchange is on VASP's coarser grid (PRECFOCK = Fast), which by an estimate puts about 1% of such cases off by 0.02 to 0.05 eV, or over 10% of a small value.", "search": "Paths were searched with the potential PET-MAD (PET-MAD-S 1.6, learned from r²SCAN without spin), with D3(BJ) added. From 1 choice of reacting atoms it relaxed 178 poses with the bonds half made, tried to climb from 9 of them to saddles, and drove the bonds from 16 other starts, and found 24 paths, repeats included. 6 of the lowest paths were then tried in DFT. The record gives one that runs downhill from the gas if there is one, and otherwise the lowest, preferring those without side reactions. Each saddle has a negative curvature in DFT, and was followed down on both sides. A lower path, or another reaction altogether, may exist. Any barrier between the gas and the path's start wasn't searched for in DFT. Beside those counts, a second search from 26 new starts, with another learned potential, offered DFT two further paths. The lowest product was also sought by a second search, from new starts. DFT also relaxed an adsorbed form that an earlier search had met on this surface, for this step or another. That gave the adsorbed complex.", "zero_point_terms": "They are harmonic, from the vibrations of 11 atoms at and around the reacting bonds, with all the others held. DFT's are from central differences of 0.03 Å, which soften the turning of an X–H, so that a free H₂'s or HF's reads up to about 200i cm⁻¹. "}, "known_errors": ["Where 17 saddles from the same search were set against experiments, mostly for small molecules on silicon and metals, r²SCAN+rVV10's energy from the gas was off by 0.38 eV on average (70% of their mean size), and too low in 16. Against seven measured activation energies of eliminations from silanes, halodisilanes and germanes in the gas, r²SCAN+rVV10 with zero-point terms was off by 0.18 eV on average (8%), and missed our mark on the changes between like reactions (0.28 eV off, or about 100% of their mean size). On those molecules ωB97M-V (7%) and CCSD(T) (5%) met our marks. The highest step of one atom's removal didn't predict the measured activation energies of eight whole etches of Si and SiO₂, and missed our mark. Three of those, all by halogens or their atoms, had a stage for which no path to a stable product was found, and the other five were off by 0.8 eV on average (about 80%). These checks, and any counts of repeated searches, are from calculations in our DFT code, another code. The quickest 26 of 28 steps that were searched afresh in both codes had the same sort of outcome, though in one a search found only a part of the path. Their r²SCAN+rVV10 barriers and other energies differed by a mean 0.018 eV (under 2%), and by at most 0.05 eV but for two reaction energies (0.13 and 0.28 eV), whose searches probably found different products. The other 2 weren't compared.", "In a random 44 steps with a whole barrier, a harder search from another seed moved that by a mean 0.04 eV (3%), and lowered no highest saddle by over 0.05 eV, but in two it found only a barrier 0.3 or 0.5 eV (5 or 48%) higher. Of eight with a partial or stray path, it lowered one by 1.05 eV (75% of those barriers' mean). Of 11 with no barrier, it gave a saddle in one. ", "Energies are electronic ones, extrapolated to no smearing, with no zero-point, thermal or entropy terms and no spin–orbit coupling. They hold for this slab and coverage, and the slab's size wasn't varied for this case."], "doubts": ["This is one patch of 1.2 nm² of one glass, whose sites differ from each other and from other patches'. Its top has tetrahedra that share an edge, which may be unusually reactive.", "Some of these results are doubtful; see the notes after them."], "reacting_bonds": {"mechanism_searched": "The reacting Si atom gains OH, and the N atom from which it parts gains H.", "site_and_mechanism": "directly", "bonds_to_form": ["Si84–O115", "N77–H116"], "bonds_to_break": ["O115–H116", "Si84–N77"]}, "outcome": "One saddle was found on the path.", "values": [{"quantity": "barrier", "definition": "The energy of the saddle less that of the adsorbed complex. The path itself starts 0.44 eV above the latter, and no barrier between those two was calculated.", "eV": {"r²SCAN+rVV10": 1.78, "HSE06-D3(BJ)": 1.85, "rev-vdW-DF2": 1.72, "RPBE": 1.67}, "agreement": "The slab's 3 methods with dispersion span 0.13 eV, or 7% of r²SCAN+rVV10's value.", "zero_point_term_to_add_eV": {"r²SCAN+rVV10": -0.13}}, {"quantity": "saddle's energy from the gas", "definition": "The energy of the saddle less that of the reactants apart. It's negative where the saddle lies below the gas's level.", "eV": {"r²SCAN+rVV10": 0.77, "HSE06-D3(BJ)": 0.9, "rev-vdW-DF2": 0.77, "RPBE": 1.24}, "agreement": "The slab's 3 methods with dispersion agree on the sign, and span 0.13 eV, or 17% of r²SCAN+rVV10's value. RPBE, without dispersion, has the same sign as r²SCAN+rVV10.", "zero_point_term_to_add_eV": {"r²SCAN+rVV10": 0.01}}, {"quantity": "reverse barrier", "definition": "The energy of the saddle less that of the path's end.", "eV": {"r²SCAN+rVV10": 1.1, "HSE06-D3(BJ)": 1.12, "rev-vdW-DF2": 0.93, "RPBE": 0.79}, "agreement": "The slab's 3 methods with dispersion span 0.19 eV, or 17% of r²SCAN+rVV10's value.", "zero_point_term_to_add_eV": {"r²SCAN+rVV10": -0.12}}, {"quantity": "adsorption energy", "definition": "The energy of the adsorbed complex less that of the reactants apart. It's negative where the gas binds, before it reacts. Only places near the reacting sites were searched.", "eV": {"r²SCAN+rVV10": -1.01, "HSE06-D3(BJ)": -0.95, "rev-vdW-DF2": -0.94, "RPBE": -0.43}, "agreement": "The slab's 3 methods with dispersion agree on the sign, and span 0.07 eV, or 7% of r²SCAN+rVV10's value. RPBE, without dispersion, has the same sign as r²SCAN+rVV10.", "zero_point_term_to_add_eV": {"r²SCAN+rVV10": 0.14}}, {"quantity": "reaction energy", "definition": "The energy of the path's end less that of the reactants apart. It's negative where the step releases energy. The product is the minimum in which this path ends, and may not be the lowest.", "eV": {"r²SCAN+rVV10": -0.32, "HSE06-D3(BJ)": -0.22, "rev-vdW-DF2": -0.16, "RPBE": 0.45}, "agreement": "The slab's 3 methods with dispersion agree on the sign, and span 0.16 eV, or 50% of r²SCAN+rVV10's value. RPBE, without dispersion, has the opposite sign to r²SCAN+rVV10.", "zero_point_term_to_add_eV": {"r²SCAN+rVV10": 0.14}}, {"quantity": "reaction energy to the lowest product found", "definition": "The same equation's energy, to the lowest product of a separate search over sites and conformers, which a learned potential proposed and DFT relaxed. No path to that product was calculated. This case's series take this value. Its route or site: directly. In it N77 is bonded to H116, Si64 and Si72; Si84 is bonded to O74, O78, O113 and O115; O115 is bonded to H117 and Si84; H116 is bonded to N77.", "eV": {"r²SCAN+rVV10": -0.48, "HSE06-D3(BJ)": -0.36, "rev-vdW-DF2": -0.27, "RPBE": 0.44}, "agreement": "The slab's 3 methods with dispersion agree on the sign, and span 0.21 eV, or 44% of r²SCAN+rVV10's value. RPBE, without dispersion, has the opposite sign to r²SCAN+rVV10."}], "rate_constants": {"about": "log₁₀ of rates in s⁻¹ over one saddle at one site, by harmonic transition-state theory. Each takes its method's energies, and r²SCAN+rVV10's quantum vibrations of the atoms that the zero-point terms cover, with those under 50 cm⁻¹ raised to that. The spread is that of the methods with dispersion. It isn't the whole error, since tunnelling, other paths, anharmonic motion and the other atoms' entropy are left out. None is given where a barrier is too low for the theory, or from a molecule that the method binds by under 3kT. They haven't been checked against measurements, and aren't rates of growth or etching.", "tables": [{"of": "From the gas over the saddle. It's for a free site and an ideal gas at 1 Torr, and holds while adsorbed molecules mostly desorb again. None is given where they would mostly fill the site.", "rates": [{"celsius": 250, "log10_per_second": {"r²SCAN+rVV10": -5.6, "HSE06-D3(BJ)": -6.8, "rev-vdW-DF2": -5.6, "RPBE": -10.1}, "spread_in_decades": 1.2}, {"celsius": 600, "log10_per_second": {"r²SCAN+rVV10": -2.5, "HSE06-D3(BJ)": -3.3, "rev-vdW-DF2": -2.5, "RPBE": -5.2}, "spread_in_decades": 0.8}]}, {"of": "From the adsorbed complex over the saddle. The molecule can desorb instead, so this doesn't rank gases by how readily they react.", "rates": [{"celsius": 25, "log10_per_second": {"r²SCAN+rVV10": -15.2, "HSE06-D3(BJ)": -16.5, "rev-vdW-DF2": -14.2, "RPBE": -13.3}, "spread_in_decades": 2.3}, {"celsius": 250, "log10_per_second": {"r²SCAN+rVV10": -3.1, "HSE06-D3(BJ)": -3.8, "rev-vdW-DF2": -2.5, "RPBE": -2.0}, "spread_in_decades": 1.3}, {"celsius": 600, "log10_per_second": {"r²SCAN+rVV10": 3.4, "HSE06-D3(BJ)": 2.9, "rev-vdW-DF2": 3.7, "RPBE": 4.0}, "spread_in_decades": 0.8}]}, {"of": "Backwards from the path's end over the saddle.", "rates": [{"celsius": 25, "log10_per_second": {"r²SCAN+rVV10": -3.8, "HSE06-D3(BJ)": -4.2, "rev-vdW-DF2": -1.0, "RPBE": 1.5}, "spread_in_decades": 3.2}, {"celsius": 250, "log10_per_second": {"r²SCAN+rVV10": 3.4, "HSE06-D3(BJ)": 3.2, "rev-vdW-DF2": 5.0, "RPBE": 6.4}, "spread_in_decades": 1.8}, {"celsius": 600, "log10_per_second": {"r²SCAN+rVV10": 7.3, "HSE06-D3(BJ)": 7.2, "rev-vdW-DF2": 8.3, "RPBE": 9.1}, "spread_in_decades": 1.1}]}]}, "states": {"about": "All of these are r²SCAN+rVV10's, unless a key names another method. An atom's number is its place in the cell, and a bonded neighbour is any atom within about 1.3 times the sum of the covalent radii, which at a saddle can be a mere contact. Energies count from the surface before the step, with any arriving gas far away. An imaginary wavenumber is from DFT's curvature along a direction that the optimiser's model gave, so its size is roughly a lower limit. Stiff vibrations are the harmonic ones above 1300 cm⁻¹, of the atoms around the reacting bonds alone. A slab's gap and edges are those of the whole thin slab at its k-points, surface states and underside included, so they aren't the material's own. Where a molecule has no bound empty level, its LUMO is a state of its box. The dipole is the whole cell's, and is positive where its positive end is on top. Bader's charges are from VASP's smooth valence density, in basins that critic2 found, and in tests lay up to 0.23 e from those of our DFT code (about 6% of Si's, and 10% of H's). ", "in_order": [{"state": "the surface before the step", "is": "a minimum", "lengths_Å": {"Si84–N77": 1.71}, "stiff_vibrations_per_cm": [3844], "bonded_neighbours_Å": {"N77": "Si84 1.71, Si64 1.74, Si72 1.78", "Si84": "O78 1.62, O74 1.63, O113 1.63, N77 1.71"}, "bader_charges_e": {"N77": -2.32, "Si84": 3.21}, "gap_eV": {"r²SCAN+rVV10": 4.45, "HSE06-D3(BJ)": 5.24}, "band_edges_from_the_vacuum_eV": {"r²SCAN+rVV10": {"highest_filled": -5.75, "lowest_empty": -1.3}, "HSE06-D3(BJ)": {"highest_filled": -6.43, "lowest_empty": -1.19}}, "dipole_e_Å": -0.22}, {"state": "the arriving gas", "is": "a molecule of H₂O", "lengths_Å": {"O115–H116": 0.96}, "stiff_vibrations_per_cm": [1629, 3778, 3882], "bonded_neighbours_Å": {"O115": "H116 0.96, H117 0.96", "H116": "O115 0.96"}, "bader_charges_e": {"O115": -1.25, "H116": 0.62}, "homo_lumo_gap_eV": {"r²SCAN+rVV10": 7.19, "HSE06-D3(BJ)": 7.95}}, {"state": "the adsorbed complex", "is": "a minimum off the path, the lowest that was found with the gas whole, which may lie at another site", "energy_eV": -1.01, "lengths_Å": {"O115–H116": 0.98, "O115–H110": 1.66, "H116–O74": 1.81}, "stiff_vibrations_per_cm": [1696, 3508, 3524, 3608], "bonded_neighbours_Å": {"O74": "Si84 1.64, Si60 1.65", "H110": "O109 0.99", "O115": "H116 0.98, H117 0.98", "H116": "O115 0.98"}, "bader_charges_e": {"O74": -1.64, "H110": 0.7, "O115": -1.34, "H116": 0.66, "sum over the atoms from the gas": 0.01}, "gap_eV": {"r²SCAN+rVV10": 4.51, "HSE06-D3(BJ)": 5.29}, "dipole_e_Å": -0.44}, {"state": "the path's start", "is": "a minimum", "energy_eV": -0.57, "lengths_Å": {"Si84–O115": 3.51, "N77–H116": 4.15, "O115–H116": 0.97, "Si84–N77": 1.7}}, {"state": "the saddle", "is": "a saddle", "energy_eV": 0.77, "lengths_Å": {"Si84–O115": 2.13, "N77–H116": 1.24, "O115–H116": 1.27, "Si84–N77": 1.83}, "angles_deg": {"H116–O115–Si84": 66, "N77–Si84–O115": 73, "O115–H116–N77": 140, "Si84–N77–H116": 79}, "imaginary_wavenumber_per_cm": 1031, "stiff_vibrations_per_cm": [1424, 1737, 3767, 3772], "bonded_neighbours_Å": {"N77": "H116 1.24, Si64 1.78, Si72 1.80, Si84 1.83", "Si84": "O78 1.64, O113 1.65, O74 1.65, O115 2.13, N77 1.83", "O115": "H117 0.96, Si84 2.13", "H116": "N77 1.24"}, "bader_charges_e": {"N77": -2.2, "Si84": 3.21, "O115": -1.32, "H116": 0.56, "sum over the atoms from the gas": -0.13}, "gap_eV": {"r²SCAN+rVV10": 4.43, "HSE06-D3(BJ)": 5.21}, "dipole_e_Å": -0.09}, {"state": "the path's end", "is": "a minimum", "energy_eV": -0.32, "lengths_Å": {"Si84–O115": 1.65, "N77–H116": 1.01, "O115–H116": 1.91, "Si84–N77": 3.1}, "stiff_vibrations_per_cm": [3502, 3547, 3822], "bonded_neighbours_Å": {"N77": "H116 1.01, Si64 1.71, Si72 1.72", "Si84": "O113 1.60, O74 1.62, O78 1.63, O115 1.65", "O115": "H117 0.96, Si84 1.65", "H116": "N77 1.01"}, "bader_charges_e": {"N77": -2.02, "Si84": 3.24, "O115": -1.45, "H116": 0.48, "sum over the atoms from the gas": -0.32}, "gap_eV": {"r²SCAN+rVV10": 4.41, "HSE06-D3(BJ)": 5.11}, "dipole_e_Å": -0.01}]}, "structures": {"about": "Positions in Å of the reacting groups and the atoms that hold them, with the vacuum along +z. The minima and saddles are r²SCAN+rVV10's. The slab is periodic in its plane, so two bonded atoms may be printed a cell apart.", "the path's start": "Si64 3.70 3.38 13.62; Si72 3.27 1.12 14.39; O74 6.63 0.94 14.70; N77 4.43 2.38 14.82; O78 6.86 3.66 14.87; Si84 6.05 2.33 15.32; O113 6.27 2.25 16.95; O115 5.17 4.67 17.78; H116 5.89 5.24 17.46; H117 5.56 3.78 17.71", "the saddle": "Si64 3.72 3.35 13.70; Si72 3.24 1.07 14.44; O74 6.62 1.09 14.56; N77 4.39 2.34 15.00; O78 6.88 3.69 14.93; Si84 6.14 2.36 15.51; O113 6.71 1.76 16.94; O115 5.06 3.55 16.91; H116 4.32 2.92 16.10; H117 5.22 3.07 17.73", "the path's end": "Si64 3.66 3.36 13.64; Si72 3.22 1.08 14.37; O74 6.70 1.11 14.64; N77 4.12 2.41 14.99; O78 6.87 3.82 15.09; Si84 7.15 2.31 15.63; O113 8.71 2.36 16.00; O115 6.22 2.18 16.98; H116 4.83 2.44 15.70; H117 6.10 1.28 17.31"}, "notes_on_the_results": {"doubts": ["The path's start lies 0.44 eV above the adsorbed complex. No path up to it was converged, so a higher saddle may lie there."]}, "run_times": ["relaxations with the learned potential PET-MAD and D3(BJ) (114 atoms): 132 s on 8 vCPUs (AMD EPYC).", "r²SCAN+rVV10 relaxation in VASP, with the learned potential PET-MAD choosing the steps, 12 runs (114 to 117 atoms): 219 to 3,603 s each on 32 vCPUs (AMD EPYC, Intel Xeon).", "r²SCAN+rVV10 single point in VASP, after a rough start in RPBE, 15 runs (114 to 117 atoms): 152 to 424 s each on 32 vCPUs (AMD EPYC, Intel Xeon).", "search for the lowest product with the learned potential PET-MAD and D3(BJ) (117 atoms): 1,174 s on 16 vCPUs (AMD EPYC).", "search for the step's paths with the learned potential PET-MAD and D3(BJ) (117 atoms): 5,229 s on 16 vCPUs (AMD EPYC).", "starts for a second search with the learned potential PET-MAD and D3(BJ) (117 atoms): 485 s on 8 vCPUs (AMD EPYC).", "searches for saddles and their ends with a learned potential, and not DFT (117 atoms): 37 s on one shared H100.", "single points on a second search's paths with the learned potential PET-MAD and D3(BJ) (117 atoms): 119 s on 4 vCPUs (AMD EPYC).", "r²SCAN+rVV10 relaxation of a molecule in VASP, with the learned potential PET-MAD choosing the steps (3 atoms): 79 s on 8 vCPUs (AMD EPYC).", "r²SCAN+rVV10 single point of a molecule in VASP, after a rough start in RPBE (3 atoms): 91 s on 8 vCPUs (AMD EPYC).", "r²SCAN+rVV10 search for saddles and their ends in VASP, with the learned potential PET-MAD choosing the steps (117 atoms): 6,399 s on 32 vCPUs (AMD EPYC).", "first guesses at the step's saddles with the learned potential PET-MAD and D3(BJ) (117 atoms): 320 s on 16 vCPUs (AMD EPYC).", "relaxations with a learned potential, and not DFT (117 atoms): 59 s on one shared H100.", "checks of the proposed structures with the learned potential PET-MAD and D3(BJ) (117 atoms): 28 s on 8 vCPUs (Intel Xeon).", "rev-vdW-DF2 single point in VASP, after a rough start in RPBE, 5 runs (114 to 117 atoms): 108 to 198 s each on 16 vCPUs (AMD EPYC, Intel Xeon).", "RPBE single point in VASP, after a rough start in RPBE, 5 runs (114 to 117 atoms): 113 to 184 s each on 16 vCPUs (AMD EPYC, Intel Xeon).", "HSE06-D3(BJ) single point in VASP, after a rough start in RPBE, 5 runs (114 to 117 atoms): 248 to 354 s each on 32 vCPUs (AMD EPYC, Intel Xeon).", "rev-vdW-DF2 single point of a molecule in VASP, after a rough start in RPBE (3 atoms): 38 s on 8 vCPUs (Intel Xeon).", "RPBE single point of a molecule in VASP, after a rough start in RPBE (3 atoms): 19 s on 8 vCPUs (Intel Xeon).", "HSE06-D3(BJ) single point of a molecule in VASP, after a rough start in RPBE (3 atoms): 25 s on 8 vCPUs (Intel Xeon).", "r²SCAN+rVV10 force constants by finite differences in VASP, 4 runs (114 to 117 atoms): 2,293 to 5,020 s each on 32 vCPUs (AMD EPYC).", "r²SCAN+rVV10 force constants by finite differences in VASP (3 atoms): 425 s on 8 vCPUs (Intel Xeon)."]}